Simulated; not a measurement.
{"formula": "Na2(H2SeO3)(SeO4)·H2O", "space_group": "Cmc2_1", "property": "Bader charges", "method": {"name": "r²SCAN, with Bader's analysis of the density", "program": "our DFT code", "known_error": "In our tests on over 100 crystals, our DFT code's and VASP's mean charges of an element differed by 0.01 e in the median, and by about 0.3 e at most, in perchlorates, where our DFT code's match a calculation with all the electrons."}, "notes": ["Sites are numbered by element in the order of the structure's list, and are given only where an element's atoms differ by 0.05 e or more.", "A Bader charge is not an oxidation state: in a salt it's usually smaller, and in an alloy it also counts how the atoms share the space.", "Our own script averages the atoms' charges, and gives any maximum of the density on a bond between two like atoms of a non-metal or metalloid to those atoms.", "The remaining notes are on the crystal's structure and ground state.", "The gap in r²SCAN is typically 20 to 30% too narrow, by our tests."], "values": {"mean_charges_e": {"Na": 0.9, "H": 0.63, "Se": 2.54, "O": -1.17}, "charges_of_unlike_sites_e": {"Se1": 2.97, "Se2": 2.12, "O1": -1.16, "O2": -1.17, "O3": -1.23, "O4": -1.17, "O5": -1.16, "O6": -1.17}, "mean_basin_volumes_Å3": {"Na": 8.4, "H": 1.9, "Se": 11.4, "O": 16.9}}, "structure": {"cell": {"a": 6.867, "b": 11.119, "c": 9.559}, "sites": [["Na", "8b", 0.2377, 0.1709, 0], ["H", "4a", 0, 0.1733, 0.244], ["H", "4a", 0, 0.3087, 0.2227], ["H", "8b", 0.231, 0.4173, 0.9798], ["Se", "4a", 0, 0.093, 0.6762], ["Se", "4a", 0, 0.4401, 0.8051], ["O", "4a", 0, 0.0988, 0.8466], ["O", "4a", 0, 0.2282, 0.6067], ["O", "4a", 0, 0.2332, 0.1709], ["O", "4a", 0, 0.4243, 0.3763], ["O", "8b", 0.1966, 0.0198, 0.6215], ["O", "8b", 0.1943, 0.3692, 0.8941]], "relaxed_in": "r²SCAN", "starting_structure": "a calculated one from the Materials Project"}, "ground_state": {"method": "r²SCAN", "program": "our DFT code", "energy_above_hull_meV_per_atom": 0, "magnetic_order": "none"}, "run_times": {"this_property": ["Our DFT code, r²SCAN single point with Bader charges (32 atoms, 120 k-points): 18 s on 16 vCPUs (AMD EPYC)."]}}